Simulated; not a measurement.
{"material": "amorphous Al₇₁P₂₉ oxide", "nominal_atomic_percent": {"Al": 25.45, "O": 64.16, "P": 10.39}, "how_its_cells_were_made": "The learned potential PET-MAD-S 1.6 cooled 6 melts of about 100 atoms (starting temperature 3700 to 4400 K) at 82 to 96 K/ps, with its pressure corrected to DFT's, to 45% of their starting temperature, and then to 300 K in a few ps. VASP, in r²SCAN+rVV10 without spin, then relaxed each glass's atoms and volume at 0 K. Springs kept the hot anions from pairing. So fast a quench leaves more disorder than a real glass has, and the composition may really crystallise or unmix.", "cell": "Number 3 of 6. One cell's values scatter about the glass's.", "atoms_in_the_cell": {"Al": 26, "O": 64, "P": 10}, "structure": {"method": "A learned potential's quench, last relaxed in r²SCAN+rVV10 by our DFT code.", "cubic_cell_side_angstrom": 10.631, "positions_angstrom": {"Al": [[6.38, 5.44, 3.24], [0.95, 9.58, 0.03], [10.27, 7.81, 8.6], [5.16, 4.94, 7.03], [2.53, 6.33, 6.8], [0.06, 4.18, 6.51], [7.16, 1.24, 0.74], [3.14, 4.51, 9.59], [5.1, 2.62, 9.13], [10.45, 8.37, 2.22], [3.19, 0.69, 4.68], [5.02, 9.41, 4.32], [8.43, 8.76, 7.08], [8.32, 0.84, 5.55], [3.99, 5.93, 2.0], [5.37, 1.79, 5.96], [3.59, 4.13, 4.47], [9.59, 2.93, 2.13], [2.91, 1.44, 0.12], [1.7, 9.56, 7.49], [3.99, 6.94, 9.74], [8.29, 9.24, 10.54], [6.75, 0.22, 8.31], [0.38, 7.37, 5.41], [2.33, 8.54, 3.06], [7.92, 3.7, 10.28]], "O": [[3.23, 7.11, 2.92], [5.01, 8.15, 5.53], [5.72, 6.87, 9.87], [0.43, 0.33, 7.63], [10.05, 8.09, 6.8], [3.97, 2.53, 5.17], [3.7, 5.16, 5.98], [3.4, 2.72, 9.68], [1.97, 8.0, 6.5], [1.47, 8.85, 1.56], [7.78, 10.38, 4.26], [4.36, 0.4, 10.24], [7.47, 7.85, 5.98], [0.8, 8.34, 3.94], [5.75, 6.42, 1.73], [6.44, 3.8, 6.47], [9.77, 4.4, 3.0], [6.33, 1.6, 2.38], [7.28, 5.22, 0.27], [4.83, 0.22, 5.35], [1.01, 8.8, 9.02], [9.82, 6.36, 4.52], [10.06, 0.58, 5.36], [10.49, 6.21, 9.14], [1.46, 4.54, 10.16], [8.93, 4.43, 6.26], [8.32, 2.13, 6.86], [3.67, 8.63, 10.01], [7.75, 10.36, 6.93], [10.27, 6.62, 2.04], [7.97, 6.12, 2.89], [4.76, 4.26, 8.56], [6.97, 3.81, 3.35], [3.63, 5.64, 0.3], [0.74, 2.54, 6.14], [8.67, 2.02, 3.41], [3.05, 6.12, 8.48], [1.55, 0.51, 10.52], [3.07, 2.32, 1.65], [1.01, 5.65, 6.17], [2.15, 3.82, 3.46], [6.38, 2.54, 10.3], [7.69, 10.27, 1.6], [5.64, 1.56, 7.75], [9.66, 4.26, 10.46], [0.12, 3.92, 8.22], [6.18, 6.05, 4.88], [1.93, 0.26, 5.9], [8.86, 8.65, 2.99], [8.66, 8.54, 8.84], [7.83, 3.95, 8.5], [5.57, 9.55, 8.61], [6.8, 1.86, 4.88], [5.77, 6.55, 7.23], [1.95, 1.35, 3.63], [7.55, 7.76, 0.57], [3.23, 10.2, 8.13], [4.61, 4.78, 3.2], [0.61, 2.49, 1.92], [7.53, 0.17, 9.89], [9.92, 9.16, 0.54], [3.43, 9.78, 3.67], [8.48, 2.44, 0.87], [6.25, 8.92, 3.14]], "P": [[6.63, 6.57, 0.42], [0.11, 4.74, 9.52], [7.15, 2.33, 3.43], [0.58, 1.01, 6.26], [6.12, 7.18, 5.88], [7.91, 3.59, 7.03], [1.93, 2.52, 2.66], [7.66, 9.55, 3.0], [4.2, 9.85, 9.24], [9.45, 5.89, 3.12]]}}, "density": {"method": "The volume that VASP's r²SCAN+rVV10 gave after the learned potential's quench.", "known_error": "It was 4% from the measured density (root mean square) in 45 oxide glasses and dense films.", "g_per_cm3": 2.81}, "thermal_conductivity": {"method": "Calculated by the harmonic theory of Allen and Feldman, in r²SCAN+rVV10 without spin, by our plane-wave PAW DFT code. That relaxed the cell's atoms again at its volume, to 0.003 eV/Å, and found its force constants by perturbation theory, at 500 eV and Γ. They were interpolated to 4×4×4 wavevectors, with the long-ranged forces of the Born charges. A mode's diffusivity sums its couplings to the others by the heat flux, and we gave that sum's delta function a Gaussian's standard deviation of 1.5 meV, which is four spacings of the lower half of the modes. The modes have Bose–Einstein statistics, and the structure is frozen at every temperature. Anharmonicity, the long free paths of sound waves, any electrons' heat and a film's interfaces are left out.", "known_error": "It usually reads low, and it failed its check on films. For about 55 bulk oxide glasses at room temperature, it gave a median 0.8 of the measured value, and 0.65 to 1.1 for eight in ten. About a quarter of those were measured as diffusivities, which we multiplied by our own heat capacities. For 19 oxide and nitride films the median was 0.8 too, but that range was 0.5 to 1.6, and it predicted the changes between one laboratory's films no better than assuming none. In–Zn and In–Ga–Zn oxides read 0.45 to 0.75, and no oxide of Hf or Zr could be checked. Other temperatures are nearly unchecked, and the cold values can be much lower still, as Si₃N₄'s was at 100 K.", "at_300_k_w_per_m_k": 1.1, "along_x_y_and_z_at_300_k_w_per_m_k": [1.13, 1.15, 1.03], "by_temperature_w_per_m_k": {"100 K": 0.479, "150 K": 0.711, "200 K": 0.885, "250 K": 1.01, "300 K": 1.1, "400 K": 1.23, "500 K": 1.3, "600 K": 1.34}}, "dielectric_response": {"method": "Perturbation theory in r²SCAN+rVV10 by our DFT code, on a shifted 2×2×2 mesh, with the ions' part from the harmonic modes at Γ. One soft mode can dominate that part in a cell.", "known_error": "These weren't themselves checked against measurements. In 356 oxide cells both constants were a median 2% above those of a method in VASP, whose static constant erred by about 25% against measured oxides. That one was 1.6 to 1.8 times too high for five of nine films with much La or Zr, and only 0.4 to 0.6 of the four highest measured constants, those of Nb₂O₅, SrTa₂O₆, LaLuO₃ and a bismuth borate.", "electronic_dielectric_constant": 2.52, "static_dielectric_constant": 6.11, "mean_born_charges_e": {"Al": 2.79, "O": -1.68, "P": 3.5}}, "run_times": ["r²SCAN+rVV10 relaxation, perturbation theory with a field and Allen–Feldman sums in our DFT code (100 atoms): 379 s on 16 vCPUs (AMD EPYC)."]}